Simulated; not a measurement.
{"formula": "C4H4O2N2", "space_group": "P-1", "property": "band gap", "method": {"name": "HSE06, without phonons or spin–orbit coupling, but for the values that name the coupling", "program": "dft", "known_error": ""}, "notes": ["HSE06's band edges were sought on its k-mesh, at points where the ground state's bands lie at or near their edges, and where its own levels pointed to a narrower gap. So a place that symmetry doesn't fix is usually taken from those bands, and is only rough.", "Coordinates of k are in the reciprocal axes of the conventional cell."], "values": {"band_gap_eV": 3.39, "gap_type": "indirect", "valence_top_at": "zone-boundary point k = (0.5, 0, 0)", "conduction_bottom_at": "zone-boundary point k = (0.5, 0.5, 0.5)", "least_direct_gap_eV": 3.56, "least_direct_gap_at": "near k = (0.48, 0.45, 0.28)", "band_gap_with_spin_orbit_eV": 3.39}, "structure": {"cell": {"a": 5.61, "b": 5.75, "c": 7.016, "alpha": 82.26, "beta": 81.29, "gamma": 73.69}, "sites": [["C", "2i", 0.1032, 0.1553, 0.1499], ["C", "2i", 0.1396, 0.7495, 0.3068], ["C", "2i", 0.1552, 0.7885, 0.7764], ["C", "2i", 0.248, 0.9272, 0.1906], ["H", "2i", 0.1768, 0.2969, 0.0644], ["H", "2i", 0.1892, 0.2909, 0.5417], ["H", "2i", 0.4463, 0.8739, 0.1421], ["H", "2i", 0.4714, 0.5399, 0.7458], ["O", "2i", 0.2583, 0.5324, 0.354], ["O", "2i", 0.2955, 0.5648, 0.8187], ["N", "2i", 0.1075, 0.171, 0.6317], ["N", "2i", 0.2588, 0.9468, 0.6689]], "relaxed_in": "r²SCAN+rVV10", "starting_structure": "a measured one from the Crystallography Open Database"}, "ground_state": {"method": "r²SCAN+rVV10", "program": "dft", "energy_above_hull_meV_per_atom": 251, "band_gap_eV": 2.5, "magnetic_order": "none"}, "notes_on_the_results": {"notes": ["Spin–orbit coupling doesn't change the gap in r²SCAN on this structure, and so is taken not to change HSE06's.", "The remaining notes are on the crystal's structure and ground state.", "Its volume ends 7% smaller than in the measured structure from which it began. The calculation leaves out thermal and zero-point expansion.", "Another structure of this formula, a measured one (COD 2233232) in space group Pna2_1, made of separate C₄H₄O₂N₂ molecules whose atoms are bonded differently, lies 103 meV per atom below the crystal."]}, "run_times": {"this_property": ["HSE06 single point with band energies (24 atoms, 48 k-points, bands at 6 k-points): 46 s on 16 vCPUs (Intel Xeon).", "r²SCAN single point (24 atoms, 48 k-points): 15 s on 4 vCPUs (Intel Xeon).", "r²SCAN single point (24 atoms, 210 k-points): 16 s on 16 vCPUs (Intel Xeon).", "r²SCAN single point with band energies, 3 runs (24 atoms, 48 k-points): from 4 s (bands at 15 k-points) to 13 s (bands at 75 k-points) on 16 vCPUs, summing to 22 s.", "r²SCAN+SOC single point with band energies (24 atoms, 48 k-points, with a search for the band edges over many further k-points): 8 s on 16 vCPUs (AMD EPYC).", "Together these used 26 vCPU-minutes.", "Of these, the runs added for a study of the band edges with spin–orbit coupling (methods run: r²SCAN, r²SCAN+SOC) used 13 vCPU-minutes.", "A calculation may also rest on runs that weren't added for it."]}}